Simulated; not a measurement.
{"formula": "La3Cu7Si4", "space_group": "C2/m", "property": "band gap", "method": {"name": "HSE06, without phonons or spin–orbit coupling", "program": "dft", "known_error": "In our tests HSE06 closed several narrow gaps, of up to 0.3 eV, and an optical one of 0.75 eV. A zero can also be false where the real crystal has a lower symmetry."}, "structure": {"cell": {"a": 15.341, "b": 4.199, "c": 9.279, "beta": 125.64}, "sites": [["La", "2a", 0, 0, 0], ["La", "4i", 0.3061, 0, 0.3088], ["Cu", "2c", 0, 0, 0.5], ["Cu", "4i", 0.146, 0, 0.8827], ["Cu", "4i", 0.3327, 0, 0.684], ["Cu", "4i", 0.495, 0, 0.2796], ["Si", "4i", 0.1147, 0, 0.4], ["Si", "4i", 0.3375, 0, 0.9717]], "relaxed_in": "r²SCAN", "starting_structure": "a calculated one from the Alexandria database"}, "values": {"band_gap_eV": 0.0}, "ground_state": {"method": "r²SCAN", "program": "dft", "energy_above_hull_meV_per_atom": 126, "band_gap_eV": 0.0, "magnetic_order": "none"}, "run_times": {"this_property": ["HSE06 single point with band energies (14 atoms, 81 k-points, bands at 13 k-points): 86 s on 16 vCPUs (Intel Xeon)."]}}